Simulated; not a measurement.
{"formula": "LiBH4", "space_group": "Pnma", "property": "relaxed structure and ground state", "method": {"name": "PBEsol", "program": "dft", "in_general": "The crystal is relaxed with density functional theory in a plane-wave PAW code, using PBEsol, a GGA functional, with spin. DFT starts from a learned potential's guess (PET-MAD or PET-OMat) where that lies near the starting structure, and from the starting structure too where the guess goes far. A few collinear magnetic orders are tried wherever a moment survives, and the relaxation keeps the starting symmetry unless such an order lowers it. All this is at 0 K, for perfectly ordered crystals, without zero-point energy, spin–orbit coupling, a Hubbard U or long-range dispersion forces."}, "values": {"volume_Å3_per_atom": 8.4, "density_g_per_cm3": 0.72, "formation_energy_eV_per_atom": -0.342, "band_gap_eV": 6.69, "least_direct_gap_eV": 6.84, "magnetic_order": "none"}, "structure": {"cell": {"a": 7.273, "b": 4.298, "c": 6.45}, "sites": [["Li", "4c", 0.1538, 0.25, 0.1108], ["B", "4c", 0.3146, 0.25, 0.4171], ["H", "4c", 0.4095, 0.25, 0.2589], ["H", "4c", 0.4105, 0.25, 0.5739], ["H", "8d", 0.2138, 0.0206, 0.4137]], "relaxed_in": "PBEsol", "starting_structure": "a calculated one from the Materials Project", "before_relaxation": {"space_group": "Pnma", "cell": {"a": 6.951, "b": 4.338, "c": 6.62}, "sites": [["Li", "4c", 0.1598, 0.25, 0.1091], ["B", "4c", 0.3035, 0.25, 0.4283], ["H", "4c", 0.3998, 0.25, 0.2741], ["H", "4c", 0.4082, 0.25, 0.5756], ["H", "8d", 0.199, 0.0253, 0.4274]]}}, "notes_on_the_results": {"notes": ["Relaxed LiBH₄: space group Pnma, 24 atoms in the primitive cell, 8.40 Å³ per atom, 0.72 g/cm³", "Neighbours: Li has 9 H at 1.97 to 2.23 Å. B has 4 H at 1.23 Å. H1 has 1 B at 1.23 Å and 2 Li at 1.97 and 2.09 Å. H2 has 1 B at 1.23 Å and 3 Li (1 at 2.13 and 2 at 2.21 Å). H3 has 1 B at 1.23 Å and 2 Li at 1.97 and 2.23 Å. The shortest Li–B distance is 2.30 Å and Li–Li 3.41 Å.", "Formation energy: −0.342 eV per atom, from bcc Li (space group Im-3m), α-rhombohedral B (space group R-3m) and H₂ molecules.", "Magnetism: no moments survive from a start with parallel spins.", "Band gap (PBEsol): 6.69 eV, indirect, from Γ to a point near k = (0, 0.39, 0). The least direct gap is 6.84 eV, at Γ. Here k is in the reciprocal axes of the conventional cell."]}, "run_times": {"this_calculation": ["PBEsol single point, 2 runs (24 atoms): 5 s (48 k-points, spin-polarised) and 6 s (200 k-points) on 4 vCPUs (AMD EPYC).", "PBEsol relaxation (24 atoms, 48 k-points, 7 steps): 8 s on 4 vCPUs (AMD EPYC).", "PBEsol single point with band energies (24 atoms, 48 k-points, bands at 78 k-points): 4 s on 16 vCPUs (AMD EPYC).", "PBEsol single point with band energies (24 atoms, 48 k-points, bands at 11 k-points): 4 s on 4 vCPUs (AMD EPYC).", "Together these used 2.6 vCPU-minutes."]}}